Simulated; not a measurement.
{"material": "amorphous SiO₂/largely crystalline HfO₂ with an oxide layer of 50% Ce and 50% Gd, at 10.9×10¹⁴ cations/cm²", "family": "thinner and thicker dipole layers between amorphous silica and largely crystalline hafnia", "design": {"dopant": "Ce", "codopant": "Gd", "share": 50, "cations": 12}, "added_cations_1e14_per_cm2": {"Ce": 5.44, "Gd": 5.44}, "method": "Learned potentials made this structure. NEP89 quenched the two films, and PET-MAD relaxed them, and then, with every mass set to 25 u, melted the middle of the stack at 5000 K, held it at 3200 K for 4.5 ps, cooled it to 1400 K in 9 ps and then to 100 K, and relaxed it. r²SCAN in VASP at 420 eV (PAW, Γ point, dipole correction) then relaxed it for up to 12 steps, towards 0.12 eV/Å. Atoms tagged 0 stayed where the potentials put them, and those tagged 2 moved as one body. A threshold shift is the vacuum step of a blank, which is the same stack with a layer of HfO₂, less this stack's. The learned potential is poor for open 4f shells, so it melted Y in place of Gd, and only the DFT relaxation tells the two apart. There Gd is trivalent, with its 4f electrons held in the core, so their levels are left out of the gap. Our DFT code has no PAW file of Eu, Gd or Yb with 4f in the core, so VASP calculated these cells. The undoped ones are our DFT code's. The blank's layer has as many cations as this one. What HSE06 adds to the blank is taken from a blank with eight. No cell was tested for whether bonds still join the silica to the hafnia.", "check_against_measurements": "At this dose the method failed its check. With La, Al and Y, mean shifts from the blank were 0.37 V off, where predicting no shift gives 0.29, though the three came out in the measured order. From the stack with no layer, which wasn't the check's zero, they were 0.20 V off. The measured values were interpolated or scaled from other doses, and the other elements and quantities are unchecked at this one. No measured shift was compared for Ce. Measured with Gd alone, in other stacks: about −0.35 V from a cap of unknown dose, though +0.11 V without the gate's silicon overlayer (Caraveo-Frescas et al., Applied Physics Letters, 2012).", "limits": "There is no silicon channel, gate metal or fixed charge, and the layer was put at the interface by hand. The potentials have no explicit long-range electrostatics. PET-MAD's energies favour large dipoles more than r²SCAN's do, so it probably exaggerates differences between layers. The slab's free faces can set its gap. The melt's height is fixed by an assumed volume for each oxide, which the added thickness mostly repeats.", "note": "This is one small glass. Its step scatters from glass to glass by 0.6 to 1.2 V, depending on the layer, so only the mean of many is a prediction. A state's shares are of its weight inside VASP's PAW spheres, and another division would give other shares.", "zero_of_the_shifts": "The blank only adds HfO₂ to HfO₂, which should shift nothing, yet its vacuum step lies 0.41 ± 0.05 V from that of the stack with no layer, for an unknown cause. So the zero of these shifts is unsure by about that much, and those from the blank were mostly more negative than the measured ones.", "threshold_shift_of_all_cells_V": {"mean": -0.702, "standard_error": 0.07, "cells": 125, "mean_from_the_stack_with_no_layer": -0.285}, "r2SCAN": {"vacuum_step_hafnia_less_silica_eV": -1.568, "slab_gap_eV": 1.146, "highest_filled_state_shares": {"Si": 0.0, "O": 0.85, "Hf": 0.01, "Ce": 0.1, "Gd": 0.04}, "lowest_empty_state_shares": {"Si": 0.0, "O": 0.02, "Hf": 0.0, "Ce": 0.98, "Gd": 0.0}, "threshold_shift_V": -0.157, "largest_force_left_eV_per_angstrom": 0.074, "dopants": {"Ce": {"effective_coordination_number": 5.45, "oxygen_bond_angstrom": 2.264, "share_of_its_oxygens_on_Si": 0.45, "share_of_its_oxygens_on_Hf": 0.32}, "Gd": {"effective_coordination_number": 5.43, "oxygen_bond_angstrom": 2.297, "share_of_its_oxygens_on_Si": 0.44, "share_of_its_oxygens_on_Hf": 0.37}}, "Si_O_Si_bridges": 40, "oxygens_on_one_Si": 16, "O_O_bonds": 0}, "structure_from_the_learned_potentials": {"cell_angstrom": [10.5, 10.5, 31.0], "elements": "Si Si O O O O Si Si O Si Si Si O O Si O O O O O Si Si Si O Si Si O O Si Si O Si O O O O O Si Si O O O O O O O O O O O Si O Si O O O Si O O O Si O O O O O O O O Si Si O O O O O O O O Hf Hf O Hf Hf O O Hf O O Hf Hf O O O Hf O O O O O O O Hf O O Hf Hf Hf Hf O O Hf Hf O O O Hf Hf O O O O O O Hf O O Hf Hf O O O O Hf O O Hf O O O Hf O Hf O Ce O O O O O O O O Ce O Ce Gd O Gd Gd O O O O O O O Gd Gd Ce O O O O Ce Ce Gd", "tags": "010100010111011111010101011000001110111100011011101101011010000110011010122222112222222112211212121211111112222112212221112122121212211111221111111111111111111111111111111111111", "positions_angstrom": [[0.085, 1.847, 6.333], [1.42, 8.596, 9.516], [5.733, 1.923, 8.996], [5.566, 3.772, 11.879], [9.48, 2.924, 5.702], [9.494, 8.159, 6.273], [8.336, 3.964, 6.329], [3.281, 10.075, 11.483], [6.788, 7.422, 6.043], [2.713, 2.145, 12.893], [6.984, 1.259, 9.778], [9.152, 2.538, 16.533], [6.843, 3.628, 5.754], [4.899, 9.554, 11.607], [5.92, 8.916, 10.468], [6.022, 1.354, 13.32], [1.068, 5.283, 10.89], [6.91, 9.061, 14.852], [8.656, 5.58, 6.224], [3.825, 5.692, 11.248], [0.212, 9.227, 6.624], [10.002, 4.828, 10.968], [4.4, 2.756, 8.6], [7.09, 7.826, 10.779], [8.275, 7.118, 6.705], [7.565, 6.593, 9.795], [2.587, 9.676, 10.082], [4.267, 8.167, 5.262], [3.259, 9.254, 6.012], [3.869, 7.798, 8.38], [1.657, 8.867, 5.901], [5.261, 3.991, 6.015], [7.499, 9.486, 17.967], [8.899, 5.876, 10.362], [10.253, 10.223, 14.445], [4.216, 2.88, 5.39], [6.674, 10.185, 9.853], [0.62, 1.083, 14.752], [4.997, 4.707, 10.677], [3.266, 1.204, 11.638], [1.594, 2.156, 5.784], [10.28, 0.24, 6.137], [2.362, 7.375, 8.808], [4.927, 8.075, 9.539], [2.75, 9.476, 12.895], [8.092, 7.309, 8.325], [8.404, 1.42, 9.064], [4.007, 3.65, 9.867], [7.298, 1.987, 11.196], [3.715, 9.208, 7.582], [6.59, 2.641, 12.477], [6.647, 7.024, 16.653], [5.203, 6.975, 5.941], [6.262, 5.5, 9.927], [8.313, 3.641, 7.909], [10.118, 2.308, 15.244], [6.32, 7.555, 15.122], [0.012, 2.103, 7.935], [0.636, 8.253, 10.871], [4.516, 6.73, 7.381], [3.172, 1.799, 6.061], [5.078, 5.465, 5.315], [3.427, 1.845, 7.672], [9.614, 4.431, 12.476], [9.888, 3.481, 10.077], [3.462, 0.288, 5.505], [4.916, 3.97, 7.627], [1.638, 0.846, 15.976], [8.424, 3.984, 16.26], [9.313, 2.744, 8.803], [2.37, 5.202, 11.873], [0.502, 9.185, 8.243], [0.347, 2.502, 21.8], [4.312, 4.269, 23.926], [1.835, 2.514, 25.683], [4.644, 6.019, 25.737], [9.894, 2.512, 25.738], [1.836, 6.016, 25.684], [3.242, 2.423, 18.423], [9.391, 5.967, 20.284], [3.202, 9.516, 24.21], [7.084, 9.518, 25.682], [5.789, 7.765, 25.312], [0.538, 4.261, 25.313], [4.312, 0.767, 23.926], [1.784, 7.767, 23.725], [0.537, 7.763, 25.312], [2.904, 6.025, 22.112], [5.217, 4.157, 20.128], [0.54, 0.762, 25.313], [8.452, 9.515, 24.21], [5.612, 2.488, 21.927], [8.172, 6.045, 22.016], [9.564, 0.764, 23.925], [4.001, 2.539, 20.358], [7.034, 7.762, 23.725], [5.656, 5.976, 21.884], [1.835, 9.514, 25.683], [0.343, 9.47, 21.631], [7.086, 6.018, 25.685], [2.104, 5.836, 17.002], [7.758, 7.557, 19.851], [6.701, 4.2, 21.623], [5.95, 3.116, 17.428], [2.872, 9.513, 22.107], [1.471, 7.768, 21.572], [1.449, 4.312, 21.606], [3.201, 6.018, 24.211], [5.787, 0.765, 25.313], [4.644, 9.515, 25.737], [7.082, 2.514, 25.682], [4.091, 9.537, 20.402], [6.15, 7.981, 18.39], [9.895, 6.013, 25.735], [1.784, 4.266, 23.727], [0.077, 0.895, 19.941], [8.451, 2.512, 24.211], [8.452, 6.013, 24.21], [4.642, 2.519, 25.738], [7.889, 1.044, 19.874], [2.771, 4.49, 20.053], [9.609, 7.013, 13.289], [9.562, 4.261, 23.926], [2.855, 2.518, 21.999], [3.202, 2.518, 24.21], [7.034, 0.765, 23.726], [4.269, 4.6, 15.627], [5.787, 4.267, 25.314], [9.414, 2.574, 20.272], [7.032, 4.267, 23.727], [0.375, 6.053, 21.819], [1.784, 0.768, 23.725], [9.563, 7.764, 23.923], [6.802, 7.803, 21.686], [1.469, 7.84, 15.196], [7.932, 4.239, 19.946], [6.745, 0.82, 21.611], [2.639, 0.534, 20.05], [4.313, 7.767, 23.924], [9.894, 9.513, 25.737], [1.383, 0.696, 21.638], [0.02, 4.273, 20.102], [4.193, 6.037, 20.483], [8.114, 9.498, 21.933], [6.241, 0.93, 17.945], [5.31, 7.817, 20.281], [6.837, 6.378, 14.152], [8.187, 2.546, 22.01], [1.262, 1.587, 13.346], [5.598, 9.625, 21.825], [9.239, 5.916, 18.249], [4.824, 9.444, 18.366], [10.363, 9.563, 17.811], [8.678, 5.302, 14.13], [2.108, 6.213, 13.108], [0.374, 7.154, 17.259], [8.776, 9.606, 15.993], [9.963, 2.462, 17.962], [7.244, 4.939, 17.866], [1.411, 1.112, 18.062], [7.26, 3.462, 13.708], [5.083, 6.08, 18.463], [8.072, 1.297, 16.538], [9.361, 7.461, 15.989], [5.24, 0.763, 15.998], [2.565, 3.683, 12.42], [0.079, 7.61, 19.834], [3.691, 4.443, 17.699], [5.506, 2.908, 15.166], [0.734, 8.245, 13.205], [3.719, 1.955, 14.135], [5.235, 0.899, 20.041], [4.718, 7.892, 14.952], [2.86, 7.769, 20.111], [4.842, 10.241, 14.23], [9.332, 9.509, 19.744], [3.104, 6.391, 15.041]]}, "structure_after_r2SCAN": {"cell_angstrom": [10.5, 10.5, 31.0], "elements": "Si Si O O O O Si Si O Si Si Si O O Si O O O O O Si Si Si O Si Si O O Si Si O Si O O O O O Si Si O O O O O O O O O O O Si O Si O O O Si O O O Si O O O O O O O O Si Si O O O O O O O O Hf Hf O Hf Hf O O Hf O O Hf Hf O O O Hf O O O O O O O Hf O O Hf Hf Hf Hf O O Hf Hf O O O Hf Hf O O O O O O Hf O O Hf Hf O O O O Hf O O Hf O O O Hf O Hf O Ce O O O O O O O O Ce O Ce Gd O Gd Gd O O O O O O O Gd Gd Ce O O O O Ce Ce Gd", "tags": "010100010111011111010101011000001110111100011011101101011010000110011010122222112222222112211212121211111112222112212221112122121212211111221111111111111111111111111111111111111", "positions_angstrom": [[0.085, 1.847, 6.333], [1.409, 8.594, 9.484], [5.733, 1.923, 8.996], [5.499, 3.846, 11.846], [9.48, 2.924, 5.702], [9.494, 8.159, 6.273], [8.336, 3.964, 6.329], [3.197, 10.139, 11.438], [6.788, 7.422, 6.043], [2.568, 2.251, 12.834], [6.985, 1.272, 9.777], [8.824, 2.69, 16.401], [6.843, 3.628, 5.754], [4.811, 9.605, 11.595], [5.879, 8.941, 10.489], [5.897, 1.471, 13.273], [1.019, 5.319, 10.738], [6.667, 9.162, 14.704], [8.656, 5.58, 6.224], [3.751, 5.758, 11.174], [0.212, 9.227, 6.624], [9.967, 4.852, 10.942], [4.4, 2.756, 8.6], [7.045, 7.838, 10.791], [8.275, 7.118, 6.705], [7.517, 6.615, 9.779], [2.529, 9.714, 10.046], [4.267, 8.167, 5.262], [3.259, 9.254, 6.012], [3.869, 7.798, 8.38], [1.657, 8.867, 5.901], [5.261, 3.991, 6.015], [7.13, 9.649, 17.893], [8.822, 5.867, 10.371], [9.99, 10.391, 14.281], [4.216, 2.88, 5.39], [6.658, 10.206, 9.906], [0.369, 1.228, 14.635], [4.929, 4.761, 10.628], [3.162, 1.267, 11.626], [1.594, 2.156, 5.784], [10.28, 0.24, 6.137], [2.362, 7.375, 8.808], [4.902, 8.103, 9.548], [2.621, 9.56, 12.846], [8.092, 7.309, 8.325], [8.409, 1.412, 9.071], [3.966, 3.663, 9.845], [7.274, 2.037, 11.18], [3.715, 9.208, 7.582], [6.535, 2.718, 12.419], [6.349, 7.217, 16.588], [5.203, 6.975, 5.941], [6.2, 5.542, 9.886], [8.313, 3.641, 7.909], [9.872, 2.447, 15.169], [6.065, 7.669, 15.029], [0.012, 2.103, 7.935], [0.599, 8.257, 10.829], [4.516, 6.73, 7.381], [3.172, 1.799, 6.061], [5.078, 5.465, 5.315], [3.427, 1.845, 7.672], [9.67, 4.55, 12.494], [9.837, 3.475, 10.102], [3.462, 0.288, 5.505], [4.916, 3.97, 7.627], [1.369, 0.937, 15.863], [8.083, 4.131, 16.119], [9.313, 2.744, 8.803], [2.276, 5.303, 11.772], [0.502, 9.185, 8.243], [-0.093, 2.662, 21.7], [3.838, 4.441, 23.784], [1.362, 2.686, 25.542], [4.171, 6.191, 25.596], [9.421, 2.684, 25.597], [1.362, 6.188, 25.543], [2.915, 2.546, 18.321], [8.988, 6.127, 20.195], [2.728, 9.688, 24.069], [6.611, 9.69, 25.541], [5.316, 7.937, 25.171], [0.064, 4.433, 25.172], [3.838, 0.939, 23.785], [1.311, 7.939, 23.584], [0.064, 7.934, 25.171], [2.465, 6.211, 21.972], [4.799, 4.327, 19.982], [0.067, 0.934, 25.172], [7.979, 9.687, 24.069], [5.17, 2.668, 21.795], [7.727, 6.217, 21.899], [9.091, 0.935, 23.784], [3.594, 2.707, 20.269], [6.561, 7.934, 23.584], [5.216, 6.137, 21.74], [1.362, 9.686, 25.542], [-0.091, 9.637, 21.505], [6.612, 6.19, 25.544], [1.775, 5.92, 16.867], [7.329, 7.674, 19.724], [6.261, 4.374, 21.488], [5.667, 3.232, 17.38], [2.428, 9.67, 21.975], [1.04, 7.934, 21.441], [1.024, 4.469, 21.487], [2.727, 6.19, 24.07], [5.314, 0.937, 25.172], [4.17, 9.687, 25.596], [6.609, 2.686, 25.541], [3.67, 9.708, 20.298], [5.748, 8.141, 18.305], [9.422, 6.185, 25.594], [1.311, 4.437, 23.586], [-0.358, 1.063, 19.845], [7.978, 2.684, 24.07], [7.978, 6.185, 24.069], [4.168, 2.691, 25.597], [7.466, 1.218, 19.769], [2.363, 4.628, 19.957], [9.342, 7.199, 13.177], [9.088, 4.433, 23.785], [2.407, 2.681, 21.882], [2.728, 2.69, 24.069], [6.561, 0.936, 23.585], [4.105, 4.74, 15.531], [5.313, 4.438, 25.173], [8.997, 2.739, 20.188], [6.558, 4.439, 23.586], [-0.053, 6.214, 21.702], [1.311, 0.94, 23.584], [9.089, 7.936, 23.782], [6.364, 7.955, 21.557], [1.173, 7.947, 15.104], [7.534, 4.425, 19.848], [6.296, 0.987, 21.493], [2.225, 0.702, 19.953], [3.84, 7.939, 23.783], [9.421, 9.685, 25.596], [0.944, 0.861, 21.517], [-0.402, 4.426, 20.016], [3.758, 6.208, 20.359], [7.667, 9.657, 21.778], [5.904, 1.07, 17.894], [4.871, 7.993, 20.18], [6.586, 6.454, 14.116], [7.736, 2.716, 21.887], [1.088, 1.738, 13.265], [5.159, 9.791, 21.714], [8.945, 6.055, 18.154], [4.445, 9.618, 18.271], [10.012, 9.707, 17.714], [8.527, 5.477, 14.014], [1.933, 6.347, 12.963], [0.094, 7.299, 17.198], [8.506, 9.761, 15.874], [9.584, 2.637, 17.856], [6.931, 5.141, 17.738], [1.046, 1.277, 17.957], [7.236, 3.563, 13.607], [4.698, 6.288, 18.355], [7.731, 1.468, 16.373], [9.077, 7.581, 15.892], [5.033, 0.878, 15.912], [2.468, 3.794, 12.371], [-0.341, 7.777, 19.751], [3.4, 4.555, 17.587], [5.42, 3.063, 15.088], [0.533, 8.405, 13.091], [3.562, 2.053, 14.091], [4.816, 1.058, 19.95], [4.47, 8.046, 14.869], [2.431, 7.943, 19.972], [4.639, 10.379, 14.142], [8.916, 9.672, 19.647], [2.871, 6.51, 14.939]]}, "run_times": ["melt and quench of 2 cells with the learned potential PET-MAD, 64 runs (177 atoms): 2,506 to 5,642 s each on 4 vCPUs (AMD EPYC, Intel Xeon).", "r²SCAN relaxation in VASP, 128 runs (177 atoms): 2,319 to 20,330 s each on 16 vCPUs (AMD EPYC, Intel Xeon).", "HSE06 single point in VASP, 4 runs (177 atoms): 1,984 to 5,320 s each on 16 vCPUs (AMD EPYC)."]}